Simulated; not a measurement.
{"formula": "TlAsClF3", "space_group": "P-1", "property": "relaxed structure and formation energy", "method": {"name": "r²SCAN", "program": "our DFT code", "known_error": "On oxides and halides in our tests, it missed measured formation enthalpies by 0.07 eV per atom and volumes by 1% on average. Its competing phases and elements may have used any of our builds. Put on one zero, their energies agreed within 0.13 meV per atom in nine of ten, but about one magnetic run in fifty ended in another state."}, "notes": ["A learned potential took the relaxation's first steps, and DFT finished it. No distortion of lower symmetry was looked for, except any that an order of spins or orbitals brings, so the crystal may be unstable against one.", "The values with spin–orbit coupling rest on a further run, with no atom moved. All the others leave it out. In our tests on six compounds, our DFT code and VASP differed by 0.01 eV per atom on average in the coupling's effect on the formation energy.", "The hull is built from a list of measured and predicted phases of these elements, in the same method. Most of those were relaxed by a learned potential and then loosely by DFT, which in a few left the potential's cell as it was.", "Without spin–orbit coupling, which lowers free atoms of Tl, Pb, Bi and Po, the cohesive energy is too high.", "A label such as F1 counts that element's sites, in the structure's order.", "Our list of phases has no other structure of this formula, so none was compared.", "Without spin–orbit coupling, the gap in r²SCAN of a halide of Tl or Pb is typically about 10% too narrow.", "With spin–orbit coupling a gap in r²SCAN is usually too narrow, so it needn't be nearer the real one than the gap without."], "values": {"formation_energy_eV_per_atom": -1.907, "energy_above_hull_meV_per_atom": 0, "cohesive_energy_eV_per_atom": 3.39, "band_gap_eV": 4.21, "gap_is_direct": false, "least_direct_gap_eV": 4.45, "density_g_per_cm3": 4.88, "volume_Å3_per_atom": 21.08, "magnetic_order": "none", "formation_energy_with_spin_orbit_eV_per_atom": -1.874, "band_gap_with_spin_orbit_eV": 4.09, "least_direct_gap_with_spin_orbit_eV": 4.33, "dimensions_of_bonding": 3, "is_polar": false, "nearest_neighbours_Å": {"As–F": 1.75, "As–Cl": 2.99, "Tl–F": 3.0}, "neighbours": {"Tl": "7 F at 3.00 to 3.50 Å and 3 Cl (1 at 3.12, 1 at 3.14 and 1 at 3.20 Å) [1 more F at 4.12 Å]", "As": "3 F (1 at 1.75, 1 at 1.76 and 1 at 1.77 Å) [AsF₃ trigonal pyramid]", "Cl": "2 As at 2.99 and 3.05 Å and 3 Tl (1 at 3.12, 1 at 3.14 and 1 at 3.20 Å)", "F1": "1 As at 1.75 Å and 2 Tl at 3.23 and 3.32 Å", "F2": "1 As at 1.76 Å and 3 Tl (1 at 3.09, 1 at 3.24 and 1 at 3.50 Å)", "F3": "1 As at 1.77 Å and 2 Tl at 3.00 Å"}, "lowest_mixture_of_other_formulas": [{"formula": "AsF3", "space_group": "Pna2_1", "share_of_atoms": 0.667, "formation_energy_eV_per_atom": -2.271, "structure_is_from": "the Materials Project"}, {"formula": "TlCl", "space_group": "Cmcm", "share_of_atoms": 0.333, "formation_energy_eV_per_atom": -1.178, "structure_is_from": "the Materials Project"}], "energy_above_that_mixture_meV_per_atom": -1}, "structure": {"cell": {"a": 4.559, "b": 7.63, "c": 8.404, "alpha": 112.19, "beta": 100.62, "gamma": 102.23}, "sites": [["Tl", "2i", 0.0497, 0.3417, 0.2162], ["As", "2i", 0.3489, 0.1565, 0.7125], ["Cl", "2i", 0.4112, 0.7477, 0.5696], ["F", "2i", 0.2439, 0.7816, 0.2058], ["F", "2i", 0.3022, 0.1247, 0.9047], ["F", "2i", 0.3714, 0.4105, 0.8098]], "relaxed_in": "r²SCAN", "before_relaxation": {"source": "a guess, made by putting other elements into another crystal's structure, and relaxing or resizing it with learned potentials", "space_group": "P-1", "cell": {"a": 4.622, "b": 7.607, "c": 8.351, "alpha": 111.62, "beta": 100.45, "gamma": 102.94}, "sites": [["Tl", "2i", 0.0504, 0.3478, 0.2147], ["As", "2i", 0.3496, 0.1508, 0.7123], ["Cl", "2i", 0.4163, 0.7464, 0.5708], ["F", "2i", 0.2471, 0.7818, 0.204], ["F", "2i", 0.2982, 0.1137, 0.9034], ["F", "2i", 0.365, 0.4037, 0.8109]]}}, "notes_on_the_results": {"notes": ["Through its 3 Cl and 7 F, Tl shares faces with 2 Tl, edges with 5 Tl and 2 As, and corners with 3 As. Through its 3 F, As shares edges with 2 Tl, and corners with 3 Tl.", "The formation energy is relative to hcp Tl, black As (not its usual form), Cl₂ molecules and F₂ molecules.", "The relaxed crystal is itself among the listed phases, one built by analogy with a form of KAsClF₃.", "No moments survive from a start with parallel spins.", "The band gap is indirect, from a point near k = (0.2, 0.27, 0.18) to the zone-boundary point k = (−0.5, 0.5, 0.5). The least direct gap lies at a point near k = (0.46, −0.51, 0.5). Here k is in the reciprocal axes of the conventional cell."]}, "run_times": {"relaxation_and_ground_state": ["The learned potential PET-MAD, first guess at the structure, which DFT may not use (12 atoms): 14 s on 4 vCPUs (Intel Xeon).", "Our DFT code, r²SCAN single point, 2 runs (12 atoms): 12 s (36 k-points) and 31 s (45 k-points, spin-polarised) on 4 vCPUs (Intel Xeon).", "Our DFT code, r²SCAN relaxation, 2 runs (12 atoms): 16 s (45 k-points, 12 steps) and 17 s (200 k-points, 2 steps) on 16 vCPUs (Intel Xeon).", "Our DFT code, r²SCAN single point with band energies (12 atoms, 45 k-points, bands at 171 k-points): 18 s on 16 vCPUs (Intel Xeon).", "Our DFT code, r²SCAN single point with band energies, 3 runs (12 atoms, 45 k-points): from 21 s (bands at 30 k-points) to 26 s (bands at 45 k-points) on 4 vCPUs (Intel Xeon), summing to 71 s.", "Our DFT code, r²SCAN+SOC single point with band energies, 2 runs (12 atoms, 36 k-points): 21 s (with a search for the band edges over many further k-points) and 22 s (bands at 16 k-points) on 16 vCPUs (Intel Xeon).", "Together these used 34 vCPU-minutes."]}}